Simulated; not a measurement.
{"material": "amorphous Mo₅₀Ni₅₀", "nominal_atomic_percent": {"Mo": 50.0, "Ni": 50.0}, "how_its_cells_were_made": "The learned potential PET-MAD-S 1.6 cooled 6 melts of about 100 atoms (starting temperature 1800 to 2000 K) at 14 to 44 K/ps, with its pressure corrected to DFT's, to 45% of their starting temperature, and then to 300 K in a few ps. VASP, in r²SCAN at one k-point, without spin, then relaxed each glass's atoms and volume at 0 K. So fast a quench leaves more disorder than a real glass has, and the composition may really crystallise or unmix.", "cell": "Number 2 of 6. One cell's values scatter about the glass's.", "atoms_in_the_cell": {"Mo": 50, "Ni": 50}, "structure": {"method": "A learned potential's quench, relaxed in r²SCAN by VASP.", "cubic_cell_side_angstrom": 10.967, "positions_angstrom": {"Mo": [[2.82, 6.92, 1.55], [8.58, 8.6, 5.95], [0.57, 9.46, 5.43], [1.9, 3.01, 3.78], [8.25, 10.67, 9.83], [9.55, 8.12, 2.2], [7.26, 10.68, 4.81], [6.39, 7.47, 7.31], [0.1, 10.41, 1.1], [2.59, 1.5, 5.84], [3.5, 5.14, 3.44], [7.57, 6.59, 4.62], [5.13, 5.86, 0.84], [2.48, 7.19, 4.88], [6.08, 9.25, 9.82], [5.59, 3.71, 9.77], [5.27, 7.36, 3.11], [5.4, 8.81, 5.4], [1.76, 0.12, 3.48], [7.63, 4.87, 0.31], [3.75, 2.17, 10.85], [0.72, 5.89, 2.64], [7.05, 4.74, 6.36], [8.57, 0.05, 1.7], [4.44, 0.75, 4.2], [1.42, 3.23, 9.63], [0.9, 5.61, 10.63], [6.11, 4.68, 3.14], [1.84, 8.57, 7.46], [2.01, 5.64, 7.79], [5.98, 0.66, 0.68], [0.08, 7.54, 9.2], [4.34, 9.42, 8.08], [8.58, 2.91, 1.91], [10.57, 4.86, 8.05], [2.87, 7.71, 9.95], [10.22, 2.0, 8.66], [9.9, 10.18, 3.8], [9.46, 2.88, 6.29], [5.19, 0.68, 6.62], [0.93, 5.16, 5.18], [9.26, 0.22, 6.51], [7.78, 2.16, 10.39], [0.16, 3.67, 1.45], [6.57, 1.8, 3.17], [3.58, 2.89, 7.96], [5.02, 3.26, 5.1], [3.41, 4.97, 10.02], [5.55, 0.85, 9.15], [3.5, 9.19, 3.31]], "Ni": [[0.21, 1.33, 5.16], [7.59, 8.72, 3.48], [10.55, 10.64, 9.53], [1.04, 2.98, 6.98], [3.8, 10.44, 10.45], [4.1, 2.69, 2.48], [5.08, 6.05, 5.32], [10.23, 1.59, 0.2], [9.53, 5.26, 5.47], [7.42, 6.77, 1.94], [6.01, 2.93, 7.52], [0.6, 7.94, 0.65], [3.87, 7.22, 7.05], [6.0, 3.16, 1.14], [9.39, 8.68, 10.8], [7.17, 9.1, 1.08], [7.18, 2.04, 5.69], [1.03, 8.55, 3.02], [9.74, 6.17, 0.79], [7.76, 1.43, 7.95], [2.58, 4.2, 1.29], [3.06, 4.35, 5.94], [7.25, 7.25, 10.58], [10.37, 9.29, 7.65], [10.96, 7.08, 6.64], [7.0, 10.04, 7.46], [1.53, 0.9, 10.29], [3.0, 0.56, 8.37], [10.39, 3.55, 3.93], [1.67, 9.71, 9.57], [2.36, 9.49, 1.08], [4.72, 8.64, 0.93], [3.1, 9.97, 5.78], [6.87, 5.6, 8.84], [8.36, 8.36, 8.66], [5.04, 6.97, 9.38], [3.79, 0.31, 1.8], [9.15, 5.39, 2.93], [5.8, 10.09, 2.76], [10.34, 7.32, 4.37], [8.27, 3.78, 8.46], [9.8, 3.9, 10.4], [8.9, 1.51, 4.13], [10.72, 1.47, 2.64], [8.03, 3.77, 4.29], [8.68, 6.4, 7.27], [1.84, 1.75, 1.49], [9.07, 6.09, 9.54], [0.84, 0.33, 7.39], [4.77, 5.07, 7.62]]}}, "density": {"method": "The volume that VASP's r²SCAN gave after the learned potential's quench.", "known_error": "Against 31 measured amorphous metals it was 3% high on average, and its root-mean-square error in a change was 9%.", "g_per_cm3": 9.73}, "resistivity": {"method": "Calculated by the Kubo–Greenwood formula, in r²SCAN without spin, by our plane-wave PAW DFT code, at 500 eV on a shifted 3×3×3 mesh. The formula's delta function is broadened to a half-width of 0.1 eV at 1/e of its height. The conductivity is averaged over the axes. The structure is VASP's relaxed one, with no thermal motion, so the temperature enters only by the Fermi function. Spin–orbit coupling, localisation beyond the cell, and a real sample's impurities, voids and surfaces are left out.", "known_error": "It narrowly missed our bar on 93 measured amorphous metals with under 40% of Mn, Fe and Co. It was about 10% low on average, and the root-mean-square error of the logarithm was 26% (32% among films), against 53% for one constant. By a split made afterwards, the 71 that are based on transition metals give 21% against 28%, with 83% of clearly different pairs in the right order, where our bar is 85%. All ten that measure over 300 µΩ cm came out at 0.4 to 0.7 of that. Only one of the 93 held nitrogen, and none was a boride or phosphide of an early transition metal.", "at_300_k_microohm_cm": 114.0, "at_other_broadenings_microohm_cm": {"0.05 eV": 118.0, "0.2 eV": 109.0, "0.4 eV": 108.0}, "notes_on_the_results": {"cautions": ["Among the checked alloys that were calculated at 100 to 200 µΩ cm, one constant did as well as this method (22%), so a small difference from another such alloy may not be real."]}}, "density_of_states": {"method": "Our sums over the same levels, in r²SCAN without spin, by our plane-wave PAW DFT code, each broadened by exp(−x²/s²) with s = 0.15 eV, and counting both spins.", "known_error": "It wasn't checked against measurements. A measured Sommerfeld coefficient is larger than the bare one, by the electrons' coupling to vibrations and spins.", "at_the_fermi_level_per_ev_and_atom": 0.97}, "run_times": ["r²SCAN ground state and Kubo–Greenwood sums in our DFT code (100 atoms): 275 s on 16 vCPUs (AMD EPYC)."]}